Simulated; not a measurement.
{"formula": "Rb2ZrS4", "space_group": "Pbca", "property": "effective masses", "method": {"name": "r²SCAN+rVV10 without spin–orbit coupling or phonons, as the bare bands' conductivity masses, averaged over each edge's carriers at 300 K", "program": "The DFT code and BoltzTraP2 26.3.1"}, "notes": ["A carrier's mass is the harmonic mean over directions.", "The distance to the next band is the least at one k-point, among the states within 0.1 eV of the edge.", "The remaining notes are on the crystal's structure and ground state.", "The gap in r²SCAN+rVV10 is typically 20 to 30% too narrow, by our tests."], "caution": "Some of these results are doubtful; see the notes after them.", "structure": {"cell": {"a": 6.737, "b": 23.548, "c": 9.763}, "sites": [["Rb", "8c", 0.0445, 0.1983, 0.0658], ["Rb", "8c", 0.1923, 0.5348, 0.3562], ["Zr", "8c", 0.038, 0.1315, 0.6722], ["S", "8c", 0.0489, 0.159, 0.4141], ["S", "8c", 0.1295, 0.5878, 0.0416], ["S", "8c", 0.1485, 0.5676, 0.669], ["S", "8c", 0.2221, 0.7041, 0.765]], "relaxed_in": "r²SCAN+rVV10", "starting_structure": "a calculated one from the Materials Project"}, "values": {"electron_mass_mₑ": 7.1, "electron_masses_by_direction_mₑ": {"along b": 5.3, "along a": 5.6, "along c": 18}, "electron_density_of_states_mass_mₑ": 11, "effective_density_of_conduction_states_at_300_K_per_cm3": 9.7e+20, "conduction_bottom_at": "Γ", "distance_to_the_next_conduction_band_eV": 0.0, "hole_mass_mₑ": 1.6, "hole_masses_by_direction_mₑ": {"along a": 0.54, "along b": 33, "along c": 40}, "hole_density_of_states_mass_mₑ": 4.3, "effective_density_of_valence_states_at_300_K_per_cm3": 2.2e+20, "valence_top_at": "Γ", "distance_to_the_next_valence_band_eV": 0.0}, "ground_state": {"method": "r²SCAN+rVV10", "program": "dft", "energy_above_hull_meV_per_atom": 0, "magnetic_order": "none"}, "notes_on_the_results": {"on_the_method": {"known_error": "We have no test on bands as narrow as its electrons', whose masses depend strongly on the functional, and whose real carriers often hop as small polarons, while in our tests the holes' masses of nine semiconductors were 13% off HSE06's."}}, "run_times": {"this_property": ["r²SCAN+rVV10 single point with band energies, 6 runs (56 atoms, 8 k-points): from 24 s (bands at 15 k-points) to 6.5 min (bands at 320 k-points) on 16 vCPUs (AMD EPYC), summing to 21 min.", "BoltzTraP2, band interpolation and Boltzmann transport (56 atoms, 23 bands, 446 irreducible k-points): 9 s on 4 vCPUs (AMD EPYC).", "Together these used 5.5 vCPU-hours."]}}